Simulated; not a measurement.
{"material": "amorphous SiO₂/largely crystalline HfO₂ with an oxide layer of 75% Tl and 25% Ti", "family": "dipole layers between amorphous silica and largely crystalline hafnia", "design": {"dopant": "Tl", "codopant": "Ti", "share": 25}, "added_cations_1e14_per_cm2": {"Ti": 1.81, "Tl": 5.44}, "method": "Learned potentials made this structure. NEP89 quenched the two films, and PET-MAD relaxed them, and then, with every mass set to 25 u, melted the middle of the stack at 5000 K, held it at 3200 K for 4.5 ps, cooled it to 1400 K in 9 ps and then to 100 K, and relaxed it. r²SCAN at 500 eV (PAW, Γ point, dipole correction) then relaxed it for up to 12 steps, towards 0.12 eV/Å. Atoms tagged 0 stayed where the potentials put them, and those tagged 2 moved as one body. The undoped stacks' and crystalline oxides' values were calculated beforehand in the DFT code, with the same PAW files. A threshold shift is the vacuum step of a blank, which is the same stack with a layer of HfO₂, less this stack's.", "check_against_measurements": "This method missed its check: for six elements, differences between mean shifts were 0.32 V off, where 0.25 was allowed and predicting no change gives 0.44. That supports a large change's direction, and not its size. The other quantities are unchecked. Measured with Ti alone, in other stacks: about +0.25 V for 1 nm of its oxide (Maeng et al., Applied Physics Letters 96, 082905, 2010). No measured shift was compared for Tl.", "limits": "There is no silicon channel, gate metal or fixed charge, and the layer was put at the interface by hand. The potentials have no explicit long-range electrostatics. PET-MAD's energies favour large dipoles more than r²SCAN's do, so it probably exaggerates differences between layers. The slab's free faces can set its gap. The melt's height is fixed by an assumed volume for each oxide, which the added thickness mostly repeats.", "note": "This is one small glass. Its step scatters from glass to glass by 0.6 to 1.2 V, depending on the layer, so only the mean of many is a prediction. A state's shares are as the DFT code divides it among the atoms, and another division would give other shares.", "zero_of_the_shifts": "The blank only adds HfO₂ to HfO₂, which should shift nothing, yet its vacuum step lies 0.26 ± 0.05 V from that of the stack with no layer, for an unknown cause. So the zero of these shifts is unsure by about that much, and those from the blank were mostly more negative than the measured ones.", "threshold_shift_of_all_cells_V": {"mean": -0.962, "standard_error": 0.072, "cells": 125, "mean_from_the_stack_with_no_layer": -0.69}, "r2SCAN": {"vacuum_step_hafnia_less_silica_eV": -0.379, "slab_gap_eV": 3.426, "highest_filled_state_shares": {"Si": 0.0, "O": 0.95, "Hf": 0.05, "Tl": 0.0, "Ti": 0.0}, "lowest_empty_state_shares": {"Si": 0.01, "O": 0.3, "Hf": 0.04, "Tl": 0.45, "Ti": 0.21}, "threshold_shift_V": -1.474, "largest_force_left_eV_per_angstrom": 0.074, "dopants": {"Ti": {"effective_coordination_number": 3.79, "oxygen_bond_angstrom": 1.817, "share_of_its_oxygens_on_Si": 0.14, "share_of_its_oxygens_on_Hf": 0.57}, "Tl": {"effective_coordination_number": 2.57, "oxygen_bond_angstrom": 2.502, "share_of_its_oxygens_on_Si": 0.38, "share_of_its_oxygens_on_Hf": 0.62}}, "Si_O_Si_bridges": 46, "oxygens_on_one_Si": 4, "O_O_bonds": 0}, "structure_from_the_learned_potentials": {"cell_angstrom": [10.5, 10.5, 29.0], "elements": "Si Si Si O O O O O Si O O O O O O O O O Si O Si O O O Si O O O O O Si O Si O O Si Si O Si Si Si O O O Si O O O Si O O Si O Si Si O O O O O O O O Si O O O Si Si O Si Si Hf O O Hf Hf O Hf O O O O O O Hf O Hf O Hf Hf O O Hf Hf O O O O Hf O O Hf O O O O Hf Hf Hf O Hf O O O O O Hf O O O O O Hf O Hf Hf O Hf O O O Hf O Hf O O O O O Hf O O O Tl Tl O O O Ti O O Tl O Tl Tl O Tl Ti", "tags": "101000110010010110110100101010110101100011110110011011010001100101011000122122212221121222221212122211121121112211112121112121221111222221211121111111111111111", "positions_angstrom": [[5.31, 8.059, 11.334], [5.356, 6.507, 5.803], [5.393, 1.85, 9.157], [4.18, 5.397, 5.642], [1.628, 4.806, 5.57], [1.114, 8.47, 7.737], [4.375, 2.787, 10.02], [4.824, 3.474, 12.379], [8.049, 5.33, 6.015], [6.78, 2.412, 8.468], [0.028, 1.425, 12.476], [6.089, 2.103, 5.951], [2.906, 4.525, 7.866], [2.783, 1.697, 12.754], [0.042, 10.028, 5.938], [8.709, 3.327, 11.708], [5.376, 6.808, 12.279], [6.75, 5.894, 5.21], [3.002, 5.595, 9.03], [6.434, 9.211, 11.809], [1.043, 8.726, 6.145], [5.538, 7.933, 9.715], [2.514, 9.02, 5.586], [9.442, 9.755, 8.271], [0.467, 0.916, 9.461], [4.476, 9.098, 7.489], [3.827, 8.79, 11.413], [7.927, 3.803, 6.523], [1.657, 9.867, 12.371], [8.487, 1.21, 6.72], [9.077, 4.85, 11.206], [1.649, 1.468, 10.44], [0.017, 8.71, 8.895], [8.098, 5.941, 11.82], [3.513, 2.834, 5.929], [1.554, 0.962, 12.013], [9.171, 1.782, 11.594], [0.571, 7.324, 5.484], [4.574, 1.642, 6.302], [4.758, 7.742, 8.323], [4.305, 2.103, 13.156], [9.55, 1.445, 10.06], [5.924, 0.72, 10.194], [5.346, 0.916, 12.776], [0.358, 5.767, 5.923], [0.06, 5.123, 11.83], [0.681, 9.796, 9.898], [5.62, 6.753, 7.386], [9.351, 6.058, 8.449], [1.586, 5.638, 9.788], [9.058, 4.924, 9.57], [4.083, 9.208, 5.908], [4.218, 5.262, 10.078], [1.516, 5.602, 11.398], [9.804, 0.37, 7.142], [9.728, 7.395, 9.356], [4.896, 7.964, 5.184], [0.142, 5.61, 7.544], [4.504, 1.344, 7.907], [7.902, 0.868, 12.052], [2.59, 4.431, 11.803], [0.369, 1.413, 7.847], [4.37, 0.25, 5.484], [4.01, 3.995, 11.065], [9.456, 5.36, 5.188], [1.722, 7.15, 11.884], [3.315, 7.041, 8.489], [2.56, 8.49, 12.354], [6.398, 0.325, 11.683], [8.207, 6.273, 7.335], [3.06, 4.377, 6.243], [7.349, 2.369, 6.932], [6.395, 7.639, 18.685], [9.912, 5.231, 23.76], [6.416, 8.038, 23.815], [8.174, 10.243, 19.639], [1.166, 9.189, 23.384], [9.914, 10.481, 23.761], [8.163, 3.938, 23.389], [4.743, 6.322, 18.279], [1.164, 7.719, 21.994], [1.163, 5.194, 21.802], [2.913, 5.231, 23.756], [0.858, 1.172, 18.049], [6.457, 1.116, 20.103], [2.914, 1.355, 22.286], [9.874, 1.143, 20.192], [8.166, 9.188, 23.389], [6.411, 2.788, 23.816], [6.413, 1.352, 22.291], [1.164, 3.939, 23.384], [8.162, 2.467, 22.002], [6.439, 6.334, 20.223], [2.915, 6.605, 22.286], [8.106, 4.957, 19.722], [4.673, 10.444, 21.803], [4.805, 8.828, 18.112], [2.915, 8.041, 23.811], [4.67, 5.195, 21.804], [4.665, 3.939, 23.386], [2.767, 3.932, 19.396], [2.95, 6.352, 20.173], [1.224, 0.07, 19.699], [8.165, 7.718, 22.0], [8.006, 8.822, 18.109], [10.069, 7.253, 16.388], [8.163, 5.192, 21.806], [3.095, 7.529, 18.426], [9.659, 7.537, 18.351], [5.179, 3.823, 15.85], [4.667, 7.719, 21.998], [9.912, 1.353, 22.289], [10.148, 9.214, 19.393], [1.177, 6.649, 18.316], [2.973, 8.157, 13.866], [9.975, 3.838, 20.043], [8.164, 10.442, 21.806], [6.511, 2.395, 18.363], [6.414, 5.229, 23.763], [0.443, 4.139, 17.66], [2.677, 9.203, 19.386], [9.495, 4.714, 15.237], [1.163, 10.444, 21.802], [9.833, 2.486, 18.572], [9.917, 8.04, 23.812], [4.676, 10.356, 19.593], [4.668, 9.189, 23.387], [1.162, 2.468, 21.995], [1.136, 5.066, 19.634], [5.008, 1.0, 17.987], [4.964, 3.764, 17.792], [8.206, 3.624, 18.185], [6.416, 6.602, 22.29], [4.665, 2.469, 21.996], [9.914, 6.604, 22.288], [6.415, 10.479, 23.765], [2.916, 10.481, 23.754], [6.337, 3.8, 19.895], [2.912, 2.791, 23.81], [6.714, 2.684, 16.198], [4.558, 4.841, 19.65], [2.986, 1.063, 20.173], [9.915, 2.79, 23.813], [9.797, 6.384, 20.094], [0.842, 9.331, 15.638], [8.917, 2.412, 15.228], [6.411, 9.119, 20.045], [1.682, 5.614, 15.079], [4.54, 5.68, 15.334], [3.09, 6.721, 15.062], [8.239, 1.121, 18.165], [4.334, 2.421, 14.712], [5.474, 10.275, 15.943], [7.995, 6.311, 18.198], [6.629, 5.3, 13.514], [8.987, 7.996, 12.577], [2.773, 7.794, 16.457], [2.557, 2.588, 17.164], [0.18, 5.458, 16.188]]}, "structure_after_r2SCAN": {"cell_angstrom": [10.5, 10.5, 29.0], "elements": "Si Si Si O O O O O Si O O O O O O O O O Si O Si O O O Si O O O O O Si O Si O O Si Si O Si Si Si O O O Si O O O Si O O Si O Si Si O O O O O O O O Si O O O Si Si O Si Si Hf O O Hf Hf O Hf O O O O O O Hf O Hf O Hf Hf O O Hf Hf O O O O Hf O O Hf O O O O Hf Hf Hf O Hf O O O O O Hf O O O O O Hf O Hf Hf O Hf O O O Hf O Hf O O O O O Hf O O O Tl Tl O O O Ti O O Tl O Tl Tl O Tl Ti", "tags": "101000110010010110110100101010110101100011110110011011010001100101011000122122212221121222221212122211121121112211112121112121221111222221211121111111111111111", "positions_angstrom": [[5.275, 8.127, 11.351], [5.356, 6.507, 5.803], [5.385, 1.866, 9.168], [4.18, 5.397, 5.642], [1.628, 4.806, 5.57], [1.114, 8.47, 7.737], [4.357, 2.814, 10.0], [4.782, 3.519, 12.392], [8.049, 5.33, 6.015], [6.78, 2.412, 8.468], [0.055, 1.464, 12.509], [6.089, 2.103, 5.951], [2.906, 4.525, 7.866], [2.816, 1.697, 12.831], [0.042, 10.028, 5.938], [8.732, 3.336, 11.704], [5.359, 6.87, 12.283], [6.75, 5.894, 5.21], [2.985, 5.601, 9.04], [6.381, 9.284, 11.837], [1.043, 8.726, 6.145], [5.505, 7.979, 9.726], [2.514, 9.02, 5.586], [9.442, 9.755, 8.271], [0.495, 0.916, 9.48], [4.476, 9.098, 7.489], [3.793, 8.839, 11.463], [7.927, 3.803, 6.523], [1.631, 9.882, 12.41], [8.487, 1.21, 6.72], [9.048, 4.866, 11.207], [1.68, 1.45, 10.474], [0.017, 8.71, 8.895], [8.027, 5.924, 11.796], [3.513, 2.834, 5.929], [1.58, 0.982, 12.064], [9.199, 1.792, 11.621], [0.571, 7.324, 5.484], [4.574, 1.642, 6.302], [4.758, 7.742, 8.323], [4.313, 2.193, 13.28], [9.585, 1.443, 10.089], [5.904, 0.789, 10.259], [5.4, 1.034, 12.89], [0.358, 5.767, 5.923], [0.02, 5.206, 11.83], [0.692, 9.788, 9.893], [5.62, 6.753, 7.386], [9.351, 6.058, 8.449], [1.573, 5.698, 9.802], [9.057, 4.926, 9.565], [4.083, 9.208, 5.908], [4.181, 5.272, 10.108], [1.498, 5.632, 11.416], [9.804, 0.37, 7.142], [9.721, 7.398, 9.345], [4.896, 7.964, 5.184], [0.142, 5.61, 7.544], [4.504, 1.344, 7.907], [7.922, 0.885, 12.068], [2.518, 4.395, 11.773], [0.369, 1.413, 7.847], [4.37, 0.25, 5.484], [3.961, 3.984, 11.07], [9.456, 5.36, 5.188], [1.764, 7.146, 11.969], [3.315, 7.041, 8.489], [2.552, 8.516, 12.436], [6.387, 0.404, 11.754], [8.207, 6.273, 7.335], [3.06, 4.377, 6.243], [7.349, 2.369, 6.932], [6.33, 8.332, 19.06], [9.842, 5.932, 24.131], [6.345, 8.739, 24.186], [8.109, 10.932, 20.003], [1.095, 9.89, 23.755], [9.844, 11.182, 24.132], [8.092, 4.64, 23.76], [4.689, 6.994, 18.62], [1.094, 8.42, 22.364], [1.092, 5.896, 22.173], [2.842, 5.932, 24.126], [0.816, 1.94, 18.446], [6.379, 1.811, 20.465], [2.844, 2.057, 22.656], [9.795, 1.842, 20.56], [8.095, 9.889, 23.759], [6.34, 3.49, 24.187], [6.343, 2.053, 22.662], [1.093, 4.64, 23.754], [8.091, 3.169, 22.373], [6.364, 7.03, 20.589], [2.844, 7.306, 22.656], [8.027, 5.656, 20.101], [4.602, 11.146, 22.174], [4.727, 9.502, 18.499], [2.844, 8.742, 24.182], [4.599, 5.897, 22.175], [4.594, 4.64, 23.757], [2.682, 4.632, 19.738], [2.894, 7.058, 20.516], [1.149, 0.76, 20.075], [8.094, 8.419, 22.37], [7.935, 9.52, 18.462], [9.988, 7.821, 16.731], [8.093, 5.893, 22.176], [3.038, 8.201, 18.736], [9.599, 8.223, 18.702], [4.869, 4.066, 16.208], [4.596, 8.421, 22.368], [9.841, 2.054, 22.659], [10.075, 9.92, 19.731], [1.111, 7.365, 18.682], [2.95, 8.256, 13.973], [9.898, 4.549, 20.415], [8.093, 11.144, 22.177], [6.435, 3.089, 18.765], [6.343, 5.93, 24.133], [0.378, 4.817, 18.043], [2.564, 9.908, 19.64], [9.401, 5.22, 15.599], [1.092, 11.146, 22.172], [9.738, 3.19, 18.958], [9.847, 8.742, 24.182], [4.588, 11.044, 19.95], [4.597, 9.89, 23.757], [1.091, 3.169, 22.365], [1.07, 5.791, 20.015], [4.933, 1.673, 18.339], [4.898, 4.412, 18.173], [8.112, 4.324, 18.55], [6.345, 7.304, 22.66], [4.594, 3.171, 22.367], [9.843, 7.305, 22.658], [6.344, 11.18, 24.135], [2.845, 11.183, 24.125], [6.269, 4.499, 20.292], [2.842, 3.492, 24.18], [6.542, 3.181, 16.563], [4.499, 5.532, 20.0], [2.915, 1.746, 20.537], [9.844, 3.492, 24.184], [9.736, 7.098, 20.457], [0.862, 9.647, 15.718], [8.617, 3.015, 15.27], [6.348, 9.812, 20.41], [1.609, 6.067, 15.494], [4.487, 5.909, 15.552], [3.082, 7.064, 15.388], [8.177, 1.81, 18.531], [4.339, 2.615, 14.818], [5.802, 10.923, 16.404], [7.944, 7.01, 18.581], [6.513, 5.36, 13.551], [8.889, 8.026, 12.461], [2.85, 8.26, 16.706], [2.439, 3.261, 17.602], [0.058, 6.017, 16.548]]}, "run_times": ["melt and quench of 2 cells with the learned potential PET-MAD, 64 runs (159 atoms): 1,997 to 5,311 s each on 4 vCPUs (AMD EPYC, Intel Xeon).", "r²SCAN relaxation, 125 runs (159 atoms): 112 to 1,273 s each on 16 vCPUs (AMD EPYC, Intel Xeon).", "HSE06 single point, 4 runs (159 atoms): 459 to 720 s each on 16 vCPUs (AMD EPYC)."]}